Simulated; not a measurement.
{"fragment": "CH3C(C)CH", "formula": "C4H4", "face": "NiAl(110)", "about": "Part of a network of reactions for the thermal atomic layer deposition of NiAl on itself. The slab was cut from the crystal at rev-vdW-DF2's lattice (a = 2.881 Å), and is 6.2 Å thick, with its lowest 50% of atoms held and Al and Ni outermost. In rev-vdW-DF2 it had the lowest surface energy of 8 endings of 5 low-index faces that aren't polar, each in its smallest cell, at chemical potentials midway between those of the film's equilibria with its two neighbouring solids. In rev-vdW-DF2's tests of this slab with Cl, CO and an adatom, a finer k-mesh than the energies' moved an energy of adsorption by up to 0.02 eV (1.2%), a wider cell (where the site was the same) by 0.01 eV (1.1%), and more held layers by 0.04 eV (2.9%), where the percentages are of those energies' mean size.", "method": "Plane-wave PAW DFT. rev-vdW-DF2 made the structures and vibrations, from starts that learned potentials proposed, and r²SCAN+rVV10, optB88-vdW and RPBE are single points on those structures. optB88-vdW is close kin to rev-vdW-DF2, so their agreement shows little, and RPBE has no dispersion, so it binds large fragments too weakly. A star marks what is adsorbed. Each fragment is alone in its cell on a clean face, where a film that grows is crowded and rough. Energies are electronic, with no zero-point energy unless they say so. The slab is Al32Ni32, with its lowest 32 atoms held, in a cell of 0.94 nm² by 22.5 Å, with a dipole correction. Its k-mesh is 2×2 shifted for structures and 3×3 for energies, which are extrapolated from a Gaussian smearing of 0.2 eV. Each energy had a search for lower electronic states. rev-vdW-DF2's also tested for a magnet, and the other methods have spin only where it found one. Free molecules and solids were relaxed in rev-vdW-DF2 too, in cells and meshes of their own, and each method has one cutoff for them and the slab. Atoms count as bonded within 1.22 times the sum of their covalent radii plus 0.1 Å, and hollows of different stacking aren't told apart. Wavenumbers are with the slab held still, so by the reduced mass the stretch of a bond to one of its atoms is too low, by up to about half where that atom is much the lighter.", "search": "The learned potential PET-MAD relaxed 56 starts, which were made by docking it at random sites. It then tried 32 changes to the lowest. Another learned potential relaxed 96 more starts. DFT relaxed 5 of the proposed structures.", "known_errors": ["Against 9 binding energies of H, O and small molecules on Ru, Rh and Ir, derived from measurements, the mean absolute error was 0.33 eV (29% of the mean size) in rev-vdW-DF2, 0.49 (43%) in r²SCAN+rVV10, 0.33 (29%) in optB88-vdW and 0.29 (25%) in RPBE. In rev-vdW-DF2, all of them were too strong. RPBE's error is mostly that of NH₃ and two alkanes, which it binds too weakly or not at all. In rev-vdW-DF2, 7 differences between them of over 0.2 eV (0.61 on average) were 25% off, and 100% had the right sign. So rev-vdW-DF2 missed our pass mark (0.2 eV and 25%, with differences under 50% off and 85% right in sign). Trends between faces are barely tested. No measured case had a halogen, a precursor or a large ligand, or was on Mo or a compound.", "A random 75 early fragments were searched again, about three times as hard and from another seed. In rev-vdW-DF2 that found a state over 0.1 eV lower (3% of a mean formation energy) in 6 of them, by at most 0.8 eV. The larger ones among them had had about 50 to 65 starts on PET-MAD, where later ones have 112."], "first_starts_that_became_something_else_on_PET-MAD": {"cyclo[C(CH3)CCH]*": 2}, "formation_energy_eV": {"reaction": "4 CH4(g) → CH3C(C)CH* + 6 H2(g)", "rev-vdW-DF2": 4.81, "r²SCAN+rVV10": 5.21, "optB88-vdW": 4.78, "RPBE": 6.13, "range": "1.35 eV, 26% of their mean size (0.43 eV without RPBE)", "signs": "agree"}, "in_rev-vdW-DF2": {"bonded": "C to 1 Al and 2 Ni; C to 1 Ni; C to 2 Al and 1 Ni", "bonds_to_the_slab_Å": {"C1–Ni(s)": [1.9, 2.07], "C1–Al(s)": [1.94], "C2–Ni(s)": [2.11], "C3–Al(s)": [2.01, 2.47], "C3–Ni(s)": [2.12]}, "own_bonds_Å": {"C1–C2": 1.42, "C2–C3": 1.43, "C3–H4": 1.1, "C2–C5": 1.5, "C5–H6": 1.1, "C5–H7": 1.1, "C5–H8": 1.1}, "bader_charge_e": -1.82, "bader_charges_e": {"C1": -1.01, "C2": -0.04, "C3": -0.87, "H4": 0.02, "C5": 0.02, "H6": 0.02, "H7": 0.02, "H8": 0.03}, "work_function_eV": {"clean": 4.89, "with_it": 4.36}, "d_band_centre_of_the_bonded_atoms_when_clean_eV": -1.53, "largest_move_of_a_slab_atom_Å": 0.31, "wavenumbers_cm-1": "103 123 167 244 281 347 414 499 546 609 817 893 977 997 1081 1269 1337 1346 1425 1428 2933 2956 2995 3021", "poses_and_their_eV_above_it_on_the_structures_mesh": [["C to 1 Al and 2 Ni; C to 1 Ni; C to 2 Al and 1 Ni", 0.0], ["C to 2 Al and 2 Ni; C to 1 Ni; C to 1 Al and 1 Ni", 0.02], ["C to 2 Al and 1 Ni; C to 1 Ni; C to 1 Al and 2 Ni", 0.39], ["C to 2 Al and 2 Ni; C to 1 Al and 1 Ni; C to 2 Al and 1 Ni", 0.39]], "structure_Å": "C1 0.00 0.00 0.98; C2 0.02 -1.04 1.94; C3 0.84 -2.15 1.56; H4 0.85 -3.02 2.25; C5 -0.80 -1.01 3.20; H6 -1.67 -0.35 3.09; H7 -1.14 -2.02 3.48; H8 -0.18 -0.62 4.03; Al(s) -1.44 0.90 0.05; Ni(s) 1.33 0.87 -0.06; Ni(s) -0.59 -1.75 0.05; Al(s) 0.38 -3.96 -0.06; Al(s) 2.14 -1.63 0.12"}, "run_times": ["a search for a fragment's poses with the learned potential PET-MAD (72 atoms): 187 s on 16 vCPUs (AMD EPYC).", "relaxations with a learned potential, and not DFT (72 atoms): 15 s on one shared H100.", "rev-vdW-DF2 relaxation of a slab, 6 runs (64 to 72 atoms): 23 to 132 s each on 16 vCPUs (AMD EPYC).", "rev-vdW-DF2 single point on a slab, with a search for lower electronic states, 4 runs (64 to 72 atoms): 11 to 244 s each on 16 vCPUs (AMD EPYC).", "r²SCAN+rVV10 single point on a slab, with a search for lower electronic states, 2 runs (64 to 72 atoms): 71 to 112 s each on 16 vCPUs (AMD EPYC).", "optB88-vdW single point on a slab, with a search for lower electronic states, 2 runs (64 to 72 atoms): 18 to 42 s each on 16 vCPUs (AMD EPYC).", "RPBE single point on a slab, with a search for lower electronic states, 2 runs (64 to 72 atoms): 17 to 31 s each on 16 vCPUs (AMD EPYC).", "rev-vdW-DF2 force constants of an adsorbate by finite differences in the DFT code, 2 runs (72 atoms): 261 to 728 s each on 16 vCPUs (Intel Xeon)."]}